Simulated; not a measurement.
{"formula": "Y4N2SeS2", "space_group": "C2/m", "property": "lattice thermal conductivity", "of": {"temperature_K": 600}, "method": {"name": "the phonons' Boltzmann equation with three-phonon, four-phonon and isotope scattering, and wave-like tunnelling between branches, on forces from r²SCAN", "program": "The DFT code, phono3py 4.13 and FourPhonon 1.3, with our own scripts for the force constants", "known_error": "In our test of r²SCAN near 300 K on 44 crystals that are bonded in three dimensions, it lay typically 13% above single crystals' measured values and 50% above polycrystals', and one in ten was off by a factor of 2."}, "notes": ["The crystal is taken as perfectly ordered, and any mixing of its elements on one kind of site, as in a solid solution, would usually lower the conductivity, and greatly if their masses differ widely.", "The conductivity is a mean over directions, for the perfect lattice as it is at 0 K, whether or not that survives to this temperature.", "The force constants were fitted to the forces in 158 randomly displaced supercells, with Born charges found by perturbation theory with r²SCAN.", "The strongest bonds set the cubic forces' share, which says little of a loosely held atom.", "The carriers' medians are weighted by the heat that each mode carries, and that of the free path needn't be the product of the other two. These medians follow whichever modes still carry the heat, so more scattering can raise them.", "The carriers' speed along a direction is only its part that way, and the figures that name no direction are of the mean.", "Branches are counted from the lowest at each wavevector.", "The phonons' mesh has 1,050 wavevectors, and a listed mode's share of the heat is that of all its equivalent wavevectors together. The modes nearest Γ also stand for the longer waves that the mesh misses, so their shares, and those of the lowest frequencies, depend on the mesh. The four-phonon rates are sampled at random, so the lifetime and share of a mode that is scattered mostly that way can be far off.", "Tunnelling between branches is in the conductivity, and is left out of the shares of the heat and of the medians.", "An element's sites are numbered in the order in which the structure lists them.", "Wavevectors q are in the reciprocal axes of the conventional cell.", "The remaining notes are on the crystal's structure and ground state.", "The gap in r²SCAN is typically 20 to 30% too narrow, by our tests."], "values": {"conductivity_W_per_m_K": 3.5, "conductivity_by_axis_W_per_m_K": {"a": 2.7, "b": 5.0, "c": 3.0}, "principal_conductivities_W_per_m_K": [2.3, 3.0, 5.0], "isotopically_pure_conductivity_W_per_m_K": 3.5, "conductivity_in_100_nm_grains_W_per_m_K": 2.6, "conductivity_by_axis_within_one_100_nm_grain_W_per_m_K": {"a": 1.9, "b": 3.8, "c": 2.2}, "frequency_below_which_heat_is_carried_in_100_nm_grains_cm-1": {"50%": 76, "90%": 259}, "percent_of_heat_by_the_lowest_three_branches_in_100_nm_grains": 66, "lattice_thermal_diffusivity_mm2_per_s": 1.9, "isochoric_heat_capacity_MJ_per_m3_K": 1.82, "heat_carriers": {"median_free_path_nm": 22, "median_speed_km_per_s": 2.9, "median_lifetime_ps": 6.9, "percent_of_heat_capacity_that_carries_half_the_heat": 1.3}, "heat_carriers_along_the_best_direction": {"median_speed_km_per_s": 2.4, "median_lifetime_ps": 6.5, "percent_of_heat_capacity_that_carries_half_the_heat": 0.99}, "heat_carriers_along_the_worst_direction": {"median_speed_km_per_s": 2.1, "median_lifetime_ps": 6.6, "percent_of_heat_capacity_that_carries_half_the_heat": 0.69}, "frequency_below_which_heat_is_carried_cm-1": {"50%": 63, "90%": 184}, "percent_of_heat_by_frequency_cm-1": {"0 to 50": 37, "50 to 100": 39, "100 to 150": 10, "150 to 200": 5, "200 to 250": 1, "250 to 300": 1, "300 to 350": 0, "350 to 400": 1, "over 400": 5}, "percent_of_heat_by_branch": {"1": 30, "2": 23, "3": 21, "4": 4, "5": 3, "6": 2, "7 to 27": 18}, "modes_that_carry_the_most_heat": [{"branch": 2, "at": "q = (1/5, 1/15, −1/7)", "equivalent_wavevectors": 4, "frequency_cm-1": 27, "speed_km_per_s": 3.2, "lifetime_ps": 74, "percent_of_heat": 3.0}, {"branch": 1, "at": "q = (0, 1/15, 0)", "equivalent_wavevectors": 2, "frequency_cm-1": 18, "speed_km_per_s": 3.1, "lifetime_ps": 130, "percent_of_heat": 3.0}, {"branch": 1, "at": "q = (1/5, 1/15, −1/7)", "equivalent_wavevectors": 4, "frequency_cm-1": 23, "speed_km_per_s": 3.0, "lifetime_ps": 65, "percent_of_heat": 2.2}, {"branch": 3, "at": "q = (1/5, 0, −1/7)", "equivalent_wavevectors": 2, "frequency_cm-1": 32, "speed_km_per_s": 5.7, "lifetime_ps": 30, "percent_of_heat": 2.1}, {"branch": 1, "at": "q = (1/5, 0, −1/7)", "equivalent_wavevectors": 2, "frequency_cm-1": 15, "speed_km_per_s": 2.9, "lifetime_ps": 110, "percent_of_heat": 2.0}, {"branch": 3, "at": "q = (0, 1/15, 0)", "equivalent_wavevectors": 2, "frequency_cm-1": 35, "speed_km_per_s": 6.0, "lifetime_ps": 22, "percent_of_heat": 1.9}, {"branch": 3, "at": "q = (0, 1/15, 1/7)", "equivalent_wavevectors": 4, "frequency_cm-1": 47, "speed_km_per_s": 5.5, "lifetime_ps": 12, "percent_of_heat": 1.4}, {"branch": 3, "at": "q = (1/5, 1/15, 0)", "equivalent_wavevectors": 4, "frequency_cm-1": 48, "speed_km_per_s": 5.5, "lifetime_ps": 11, "percent_of_heat": 1.3}], "heat_capacity_weighted_anharmonic_linewidth_percent_of_frequency": 2.7, "cubic_forces_at_classical_thermal_displacements_percent_of_harmonic": 21, "four_phonon_percent_of_heat_carrying_phonons_scattering": 16, "tunnelling_percent_of_conductivity": 6}, "structure": {"cell": {"a": 12.991, "b": 3.854, "c": 10.015, "beta": 128.26}, "sites": [["Y", "4i", 0.2411, 0, 0.3551], ["Y", "4i", 0.4378, 0, 0.1547], ["N", "4i", 0.3563, 0, 0.6364], ["Se", "2a", 0, 0, 0], ["S", "4i", 0.1746, 0, 0.7822]], "relaxed_in": "r²SCAN", "starting_structure": "a calculated one, made by putting other elements into a structure from the Materials Project or the Crystallography Open Database and relaxing it with the learned potential PET-OMat"}, "ground_state": {"method": "r²SCAN", "program": "dft", "energy_above_hull_meV_per_atom": 19, "magnetic_order": "none"}, "notes_on_the_results": {"notes": ["The direction of the lowest principal value lies 9° from the normal to b and c.", "The conductivity would be 26% higher without four-phonon scattering, and 1% lower in the relaxation-time approximation.", "Our own correction for the longest sound waves, which phono3py's mesh samples poorly, gives 10% of the conductivity.", "The grains' walls are taken to scatter every phonon. The conductivity in grains includes 0.22 W/(m K) of tunnelling, which was calculated again with the walls' scattering added to the modes' widths. The values by axis within one grain include tunnelling.", "Tunnelling isn't calculated again for the mean values without four-phonon scattering and with one isotope of each element, but is held at 0.22 W/(m K).", "By the fitted force constants, the lowest optical mode at Γ is 101 cm⁻¹, moving the atoms mostly along a, with 74% of its kinetic energy on Y (46% on Y1 and 28% on Y2) and 21% on S; and the lowest mode of the waves that double the cell, at q = (0, 0, 1/2), is 47 cm⁻¹, moving the atoms mostly along a, with 55% of its kinetic energy on Y (34% on Y2 and 21% on Y1), 29% on Se and 13% on S. A mode can be low because its atoms are heavy, so these shares needn't show which atom is held most loosely.", "A separate calculation of its harmonic spectrum, by frozen waves, found no imaginary mode at its own wavevectors."]}, "run_times": {"this_property": ["Drawing of randomly displaced supercells: 2 s on 4 vCPUs (AMD EPYC).", "r²SCAN single point, 96 runs: from 6 s (45 atoms, 6 k-points) to 17 s (45 atoms, 18 k-points) on 16 vCPUs (AMD EPYC), summing to 17 min.", "r²SCAN single point, 66 runs: from 10 s (27 atoms, 2×2×2 k-mesh) to 31 s (36 atoms, 2×2×2 k-mesh) on 4 vCPUs, summing to 22 min.", "r²SCAN DFPT permittivity and Born charges with their ground state (9 atoms, 81 k-points, further k-points of its own for the field's response): 19 s on 16 vCPUs (AMD EPYC).", "phono3py and FourPhonon, phonon Boltzmann transport with three-phonon scattering and randomly sampled four-phonon processes, after a fit of force constants to given forces (9 atoms, 1,050 three-phonon q-points): 4.8 min on 16 vCPUs (Intel Xeon).", "Together these used 7.3 vCPU-hours."]}}